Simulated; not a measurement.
{"formula": "WSe2", "space_group": "R3m", "property": "surface energy and band edges", "of": {"face": "(0 0 0 1)", "terminations": ["Se, with W at 1.66 Å beneath it as cut", "Se, with W at 1.67 Å beneath it as cut"]}, "method": {"name": "r²SCAN+rVV10 on a slab, with HSE06 for the band edges that are marked so", "program": "dft", "known_error": "In our tests on ten faces, ionisation energies were on average 0.4 eV off in HSE06 and 0.8 in r²SCAN, and up to 1.1 and 1.7 too low (MgO), and seven faces' affinities 0.3 and 0.4 eV off on average, and up to 0.9 and 1.2; the surface energy is untested."}, "notes": ["Layers, chains or molecules can stay where they began, with forces under the limit, so the outer atoms' moves are unsure.", "The cut breaks no bond between nearest neighbours.", "The slab's two sides differ, so its energy and stress are their means, and any pair of numbers is in the order of the terminations.", "The slab is bare and stoichiometric. A learned potential (PET-OMat) chose its cut, and r²SCAN+rVV10 relaxed it from the crystal's own positions, with its middle held. A reconstruction may have been missed.", "The remaining notes are on the crystal's structure and ground state.", "The gap in r²SCAN+rVV10 is typically 20 to 30% too narrow, by our tests.", "With spin–orbit coupling a gap in r²SCAN+rVV10 is usually too narrow, so it needn't be nearer the real one than the gap without."], "values": {"mean_surface_energy_J_per_m2": 0.19, "cleavage_energy_meV_per_A2": 24.0, "ionisation_energy_eV": [4.97, 5.07], "electron_affinity_eV": [3.81, 3.91], "ionisation_energy_hse06_eV": [5.12, 5.22], "electron_affinity_hse06_eV": [3.58, 3.68], "mean_tensile_surface_stress_averaged_over_directions_N_per_m": 0.1, "outer_atoms_move_out_from_slab_middle_A": [{"Se": 0.0}, {"Se": 0.0}]}, "measured": ["Measured on WSe2 (P63/mmc): electron affinity 4 eV (n-type).", "Measured on WSe2 (P63/mmc): ionisation energy 5.3 eV ((0001) face, photoemission)."], "structure": {"cell": {"a": 3.302, "c": 19.741}, "sites": [["W", "3a", 0, 0, 0], ["Se", "3a", 0, 0, 0.2491], ["Se", "3a", 0, 0, 0.4177]], "relaxed_in": "r²SCAN+rVV10", "starting_structure": "a calculated one from the Alexandria database", "slab": {"atoms": 9, "thickness_A": 19.7, "surface_cell": {"a": 3.3, "b": 3.3, "gamma": 120.0}}}, "ground_state": {"method": "r²SCAN+rVV10", "program": "dft", "energy_above_hull_meV_per_atom": 0, "magnetic_order": "none"}, "notes_on_the_results": {"notes": ["The values leave out spin–orbit coupling, which takes the crystal's gap from 1.16 to 1.01 eV, and can move both band edges."]}, "run_times": {"this_property": ["The learned potential PET-OMat, first guess at the structure, which DFT may not use (3 atoms): 8 s on 4 vCPUs (Intel Xeon).", "The learned potential PET-OMat, screening and relaxations of candidate slabs (at most 128 atoms, 12 faces): 1.8 min on 16 vCPUs (AMD EPYC).", "r²SCAN+rVV10 single point, 4 runs: from 4 s (3 atoms, 196 k-points) to 6 s (9 atoms, 49 k-points, cell with vacuum) on 4 vCPUs (AMD EPYC), summing to 19 s.", "r²SCAN+rVV10 relaxation in a fixed cell, 2 runs (25 k-points, cell with vacuum, 2 steps): 8 s (6 atoms) and 11 s (9 atoms) on 4 vCPUs.", "r²SCAN+rVV10 single point with band energies, 3 runs: from 4 s (3 atoms, 256 k-points, bands at 1 k-point) to 18 s (9 atoms, 49 k-points, bands at 19 k-points, cell with vacuum) on 4 vCPUs, summing to 27 s.", "HSE06 single point with band energies (3 atoms, 256 k-points, bands at 4 k-points): 16 s on 16 vCPUs (AMD EPYC).", "HSE06 single point (6 atoms, 16 k-points, cell with vacuum): 7 s on 16 vCPUs (Intel Xeon).", "Together these used 39 vCPU-minutes."]}}